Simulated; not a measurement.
{"what": "The passage of one Ir atom through monolayer 1H-TaS₂ with one S vacancy in the upper face.", "series": ["Metals through monolayer 1H-TaS₂ with one S vacancy in the upper face (the metal changes)", "Ir through openings in monolayer 1H-TaS₂ (the opening changes)", "Ir through sheets with one chalcogen vacancy in the upper face (the sheet changes)"], "method": "Plane-wave PAW DFT in our DFT code, with a smooth cutoff about 570 eV, Gaussian smearing of 0.1 eV, a dipole correction and a search for lower electronic states at each minimum and top. Structures, and every value that names no other method, are from rev-vdW-DF2 on a shifted 2×2 k-mesh, at its own lattice constant. The values of r²SCAN+rVV10, RPBE are single points at those structures, and not their own minima or saddles. RPBE has no dispersion. In our tests r²SCAN+rVV10 made cells of this sheet magnetic with no guest, which is probably false and makes that method's values noisy. Each value under energies includes the change that rev-vdW-DF2 gave on a shifted 4×4 k-mesh. The periodic cell is neutral, with one guest, and the sheet free-standing, with no substrate, metal film or field. Energies are static, with no zero-point or thermal terms, and with collinear spin and no spin–orbit coupling.", "search": "The learned potential PET-MAD-S 1.6 proposed the structures: it dropped the atom on up to ten spots of each face (or of one, where they're alike) and put it at 16 random places in the sheet, all within 2.5 Å of the defect's middle, and relaxed 14 ways through, of which 3 had their minima relaxed in DFT. The minima and tops given here were then relaxed in rev-vdW-DF2, with every atom free and the cell fixed, the tops by a climbing elastic band. The atom was also dropped into the widest channel, and straight over the potential's best landing, in rev-vdW-DF2 itself. The path is the lowest over all those hops, which may be joined through copies by symmetry. Hops that looked far lower than the highest weren't climbed. No path was tried on which the atom stays behind in place of one of the sheet's, so a lower route may exist.", "lab_check": "The barriers are unchecked, as we found no measured one for a metal's passage through a known opening. Against related measurements, mostly on supported sheets or bulk crystals, r²SCAN+rVV10 missed two of our marks. Taking a top under the free atom's energy plus 0.3 eV as passable, it gave 4 of 5 reported outcomes (3 of them inferred with DFT's help), but not the only one that was blocked, Au at bilayer silica. For K on graphene it gave a binding 46% (0.46 eV) stronger, and a height just over 7% lower, than those on graphite, against marks of 25% and 7%. It met our marks on 6 bond lengths in graphene's holes (1.2% off on average; 4 are EXAFS fits of N-doped carbon powders) and on adatoms' sites and magnetism (5 of 6 right, but not Co's site).", "known_errors": "The search can miss a lower path or minimum. A second one, with other random starts and twice the effort, moved 5 of 58 random cases' barriers by over 0.1 eV: one down by 0.4 eV (53%), and four up by 8 to 14%. Another learned potential led DFT to a barrier over 0.1 eV lower in 2 of 27 (by 4 to 5%), and to such a deeper minimum in 1 of 28 (by 7% of its binding). Cells about twice as large moved 10 barriers by 0.05 eV on average (1.5% of their mean, but 45% of the smallest), and their binding energies by up to 7%, though the cases that depend most on the k-mesh weren't among them. In 4 cases VASP, on the same structures, differed by up to 0.02 eV in the barrier (at most 8%) and up to 0.13 eV in the binding energy (29% of that one).", "definitions": "A minimum counts if the guest has pulled none of the sheet's atoms from its place and lies within 3.3 Å of the defect's axis, or else only where no other was found. A landing is the lowest such one that an atom dropped from that side relaxed into, which can lie within the sheet, or at which the proposed paths stopped at over 2.1 Å from the middle on that side, if the way from there has the same top. A barrier is the path's top over that landing, so it leaves out the energy to get away again afterwards. The binding energy is the free atom's and the empty sheet's, less that of the deepest minimum that counts, which needn't lie on the path. A height is over the sheet's middle plane, as that lies about the atom. The solid metal is fcc Ir.", "empty_sheet": {"cell": "Ta16S31", "unstrained_lattice_constant_A": 3.325, "faces_are_alike": false, "widest_straight_channel_radius_to_the_nuclei_A": 1.9, "cell_moment_muB": {"rev-vdW-DF2": 0.0, "r²SCAN+rVV10": 0.07, "RPBE": 0.0}, "work_function_of_the_upper_face_eV": 5.92, "about": "This is the lowest form that was found from starts near the plain cut. One whose atoms have hopped to other sites could be lower.", "largest_move_as_the_opening_relaxed_A": 0.66}, "free_atom_moment_muB": {"rev-vdW-DF2": 3.0, "r²SCAN+rVV10": 3.0, "RPBE": 3.0}, "outcome": "On the way from below the atom meets a trap, out of which it has to climb about 1.9 eV in rev-vdW-DF2, more than the barrier from that side.", "energies": {"barrier_from_above_eV": {"rev-vdW-DF2": 2.47, "r²SCAN+rVV10": 2.55, "RPBE": 2.42}, "barrier_from_below_eV": {"rev-vdW-DF2": 1.04, "r²SCAN+rVV10": 1.27, "RPBE": 1.0}, "binding_energy_eV": {"rev-vdW-DF2": 6.93, "r²SCAN+rVV10": 6.66, "RPBE": 5.73}, "top_over_the_free_atom_eV": {"rev-vdW-DF2": -4.47, "r²SCAN+rVV10": -4.11, "RPBE": -3.31}, "deepest_minimum_over_the_solid_metal_eV": {"rev-vdW-DF2": 0.78}, "top_over_the_solid_metal_eV": {"rev-vdW-DF2": 3.25}, "deepest_minimum_over_an_adatom_on_the_perfect_sheet_eV": {"rev-vdW-DF2": -1.24, "r²SCAN+rVV10": -1.51, "RPBE": -1.25}, "top_over_an_adatom_on_the_perfect_sheet_eV": {"rev-vdW-DF2": 1.22, "r²SCAN+rVV10": 1.04, "RPBE": 1.17}}, "agreement": {"barrier_from_above": "The 3 functionals span 0.13 eV (5% of rev-vdW-DF2's value), and agree on the sign.", "binding_energy": "The 3 functionals span 1.20 eV (17% of rev-vdW-DF2's value), and agree on the sign.", "top_over_the_free_atom": "The 3 functionals span 1.16 eV (26% of rev-vdW-DF2's value), and agree on the sign."}, "rates": {"about": "log₁₀ of the passages a second of an atom at the upper landing, by Arrhenius's law with an assumed, and not calculated, attempt frequency of 10¹³ per second. It leaves out getting away on the far side, and the atom's leaving by easier ways.", "at_100_C": {"rev-vdW-DF2": -20.4, "r²SCAN+rVV10": -21.4, "RPBE": -19.7, "spread_in_decades": 1.8}, "at_400_C": {"rev-vdW-DF2": -5.5, "r²SCAN+rVV10": -6.1, "RPBE": -5.1, "spread_in_decades": 1.0}}, "landing_from_above": {"height_A": 1.57, "nearest_neighbours_A": {"Ta": [2.48, 2.49, 2.49]}, "guest_hirshfeld_moment_muB": 0.0, "guest_bader_charge_e": -0.73, "largest_move_of_a_sheet_atom_A": 0.73, "cell_moment_muB": {"rev-vdW-DF2": 0.0, "r²SCAN+rVV10": 0.06, "RPBE": 0.0}, "work_function_of_the_upper_face_eV": 5.91}, "landing_from_below": {"height_A": -1.75, "nearest_neighbours_A": {"S": [2.21, 2.35, 2.35], "Ta": [2.62, 2.62, 2.8]}, "guest_hirshfeld_moment_muB": 0.0, "guest_bader_charge_e": -0.23, "largest_move_of_a_sheet_atom_A": 0.51, "cell_moment_muB": {"rev-vdW-DF2": 0.0, "r²SCAN+rVV10": 2.23, "RPBE": 0.0}, "work_function_of_the_upper_face_eV": 5.87}, "top_of_the_path": {"height_A": 0.56, "nearest_neighbours_A": {"S": [2.3, 2.39, 2.49], "Ta": [2.6, 2.65, 2.7]}, "guest_hirshfeld_moment_muB": 0.0, "guest_bader_charge_e": -0.28, "sheet_bonds_opened": ["S–Ta from 2.38 to 3.75 Å", "S–Ta from 2.42 to 3.12 Å", "S–Ta from 2.51 to 4.34 Å"], "sheet_bonds_made": ["S–Ta from 3.92 to 2.46 Å"], "largest_move_of_a_sheet_atom_A": 1.52, "cell_moment_muB": {"rev-vdW-DF2": 0.0, "r²SCAN+rVV10": 0.86, "RPBE": 0.0}, "work_function_of_the_upper_face_eV": 5.76, "energy_of_bending_the_sheet_alone_eV": 3.06}, "path": {"about": "From above to below, in rev-vdW-DF2, without the finer mesh. Energies count from the landing from above, and the images' include the smearing's entropy.", "steps": [{"minimum_eV": 0.0, "height_A": 1.57, "nearest_neighbours_A": {"Ta": [2.48, 2.49, 2.49]}}, {"hop": "climbed", "top_eV": 2.5, "images_height_A": [1.57, 1.3, 0.98, 1.11, 1.17, 1.07, 0.56, -0.03, -0.41], "images_eV": [0.0, 0.46, 0.57, 0.95, 1.85, 2.43, 2.51, 2.38, 1.5], "images_cell_moment_muB": [0, 0, 0, 0, 0, 0, 0, 0, 0]}, {"minimum_eV": 1.49, "height_A": -0.41, "nearest_neighbours_A": {"S": [2.33, 2.41, 2.43, 2.47], "Ta": [2.67, 2.77, 2.94, 3.2]}}, {"hop": "climbed", "top_eV": 2.27, "images_height_A": [-0.41, -0.53, -0.61, -0.6, -0.44, -0.82, -0.98, -1.08, -1.21], "images_eV": [1.5, 1.83, 2.27, 1.85, 1.75, 1.6, 1.41, 0.72, 0.57], "images_cell_moment_muB": [0, 0, 0, 0, 0, 0, 0, 0, 0]}, {"minimum_eV": 0.56, "height_A": -1.21, "nearest_neighbours_A": {"S": [2.37], "Ta": [2.55, 2.55, 2.56]}}, {"hop": "climbed", "top_eV": 1.47, "images_height_A": [-1.21, -1.17, -1.3, -1.49, -1.75], "images_eV": [0.57, 0.74, 1.02, 1.46, 1.43], "images_cell_moment_muB": [0, 0, 0, 0, 0]}, {"minimum_eV": 1.47, "height_A": -1.75, "nearest_neighbours_A": {"S": [2.21, 2.35, 2.35], "Ta": [2.62, 2.62, 2.8]}}], "crosses_this_far_from_the_axis_A": 1.5, "higher_paths_tops_eV": [2.53, 2.88, 2.91]}, "structures": {"about": "Cartesian positions in Å, from rev-vdW-DF2, of the guest and of 24 of the sheet's atoms about its way.", "cell": [[13.302, 0.0, 0.0], [-6.651, 11.52, 0.0], [0.0, 0.0, 17.0]], "empty": ["Ta -1.92 1.11 -0.05", "S 0.00 0.00 -0.91", "Ta -3.37 3.79 0.00", "S -1.64 2.89 1.57", "S -1.68 2.93 -1.62", "Ta 0.00 -2.22 -0.06", "S 1.67 -2.86 1.57", "S 1.70 -2.92 -1.63", "Ta 1.93 1.11 -0.06", "S 3.31 -0.02 1.57", "S 3.38 -0.01 -1.63", "Ta 0.00 3.83 -0.02", "S 1.64 2.88 1.57", "S 1.68 2.93 -1.63", "S 0.00 5.74 1.56", "S 0.00 5.75 -1.57", "Ta 3.33 -1.92 -0.02", "Ta 3.36 3.80 0.00", "Ta -4.97 1.02 0.00", "S -3.32 -0.02 1.57", "S -3.37 -0.01 -1.62", "Ta -3.32 -1.92 -0.02", "S -1.67 -2.86 1.57", "S -1.70 -2.92 -1.63"], "landing_from_above": ["Ir 0.00 0.01 1.52", "Ta -1.69 0.98 -0.03", "S 0.00 0.00 -1.63", "Ta -3.34 3.87 0.00", "S -1.65 2.89 1.55", "S -1.64 2.91 -1.57", "Ta 0.00 -1.94 -0.01", "S 1.68 -2.88 1.56", "S 1.69 -2.88 -1.56", "Ta 1.69 0.98 -0.03", "S 3.33 -0.02 1.55", "S 3.35 -0.03 -1.56", "Ta 0.00 3.90 0.00", "S 1.65 2.89 1.55", "S 1.64 2.91 -1.57", "S 0.00 5.78 1.58", "S 0.00 5.80 -1.56", "Ta 3.37 -1.95 0.00", "Ta 3.34 3.87 0.00", "Ta -5.02 0.99 0.00", "S -3.33 -0.02 1.55", "S -3.35 -0.03 -1.56", "Ta -3.37 -1.95 0.00", "S -1.68 -2.88 1.56", "S -1.69 -2.88 -1.56"], "landing_from_below": ["Ir -0.01 1.59 -1.76", "Ta -2.01 1.17 -0.13", "S -0.01 -0.16 -0.42", "Ta -3.37 3.83 -0.04", "S -1.61 2.91 1.46", "S -1.84 3.06 -1.86", "Ta 0.01 -2.36 0.24", "S 1.78 -2.93 1.72", "S 1.65 -2.90 -1.50", "Ta 2.00 1.17 -0.14", "S 3.29 -0.02 1.55", "S 3.41 -0.05 -1.65", "Ta 0.01 3.94 -0.22", "S 1.61 2.91 1.46", "S 1.83 3.05 -1.87", "S 0.00 5.70 1.49", "S 0.00 5.83 -1.68", "Ta 3.36 -1.93 0.01", "Ta 3.36 3.83 -0.04", "Ta -5.01 1.00 0.00", "S -3.30 -0.02 1.55", "S -3.42 -0.05 -1.65", "Ta -3.34 -1.92 0.00", "S -1.78 -2.93 1.71", "S -1.65 -2.90 -1.51"], "top_of_the_path": ["Ir -0.39 1.44 0.82", "Ta -2.96 1.13 1.07", "S 0.02 -0.04 -0.89", "Ta -3.29 4.02 -0.10", "S -1.72 3.11 1.90", "S -1.66 2.75 -1.27", "Ta 0.07 -2.19 0.13", "S 1.81 -2.85 1.61", "S 1.62 -2.87 -1.60", "Ta 1.98 1.13 -0.35", "S 3.39 0.04 1.35", "S 3.39 -0.09 -1.84", "Ta 0.02 3.99 0.02", "S 1.62 2.73 1.53", "S 1.66 3.04 -1.74", "S 0.01 5.81 1.59", "S 0.03 5.79 -1.60", "Ta 3.37 -1.92 -0.13", "Ta 3.34 3.87 -0.10", "Ta -5.34 1.18 -0.80", "S -3.15 -0.55 2.54", "S -3.29 -0.03 -0.99", "Ta -3.29 -2.06 0.40", "S -1.53 -3.04 1.78", "S -1.71 -2.83 -1.38"]}, "run_times": ["relaxation with rev-vdW-DF2 in our DFT code (3 atoms): 9 s on 8 vCPUs (AMD EPYC).", "starting structures, relaxed by the learned potential PET-MAD-S 1.6 (47 atoms): 53 s on 4 vCPUs (AMD EPYC).", "rev-vdW-DF2 relaxations in our DFT code, with searches for lower electronic states, 31 runs (47 to 48 atoms): 70 to 1,115 s each on 16 vCPUs (AMD EPYC, Intel Xeon).", "a search for resting places and paths, by the learned potential PET-MAD-S 1.6 (48 atoms): 1,249 s on 8 vCPUs (AMD EPYC).", "rev-vdW-DF2 climbing elastic band in our DFT code, with a search for lower electronic states at its top, 12 runs (48 atoms): 595 to 2,682 s each on 16 vCPUs (AMD EPYC, Intel Xeon).", "single points in our DFT code, with searches for lower electronic states, by rev-vdW-DF2, r²SCAN+rVV10, RPBE, 5 runs (1 to 48 atoms): 171 to 4,165 s each on 16 vCPUs (AMD EPYC, Intel Xeon).", "single points in our DFT code, with searches for lower electronic states, by rev-vdW-DF2 (47 atoms): 161 s on 16 vCPUs (Intel Xeon).", "rev-vdW-DF2 relaxation of the solid metal in our DFT code (1 atoms): 10 s on 8 vCPUs (AMD EPYC)."]}